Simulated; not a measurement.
{"formula": "Sr2PdAu3Ge4", "space_group": "P-4m2", "property": "Bader charges", "method": {"name": "r²SCAN, with Bader's analysis of the density", "program": "our DFT code", "known_error": "In our tests on over 100 crystals, our DFT code's and VASP's mean charges of an element differed by 0.01 e in the median, and by about 0.3 e at most, in perchlorates, where our DFT code's match a calculation with all the electrons."}, "notes": ["Sites are numbered by element in the order of the structure's list, and are given only where an element's atoms differ by 0.05 e or more.", "A Bader charge is not an oxidation state: in a salt it's usually smaller, and in an alloy it also counts how the atoms share the space.", "Our own script averages the atoms' charges, and gives any maximum of the density on a bond between two like atoms of a non-metal or metalloid to those atoms.", "Electrons between the atoms, as in an electride, count as an atom's unless the density has a maximum there.", "The values leave out spin–orbit coupling."], "structure": {"cell": {"a": 4.494, "c": 10.454}, "sites": [["Sr", "2g", 0, 0.5, 0.247], ["Pd", "1a", 0, 0, 0], ["Au", "1b", 0.5, 0.5, 0], ["Au", "2g", 0, 0.5, 0.6334], ["Ge", "1c", 0.5, 0.5, 0.5], ["Ge", "1d", 0, 0, 0.5], ["Ge", "2g", 0, 0.5, 0.8786]], "relaxed_in": "r²SCAN", "starting_structure": "a calculated one from the Alexandria database"}, "values": {"mean_charges_e": {"Sr": 1.44, "Pd": -0.53, "Au": -0.91, "Ge": 0.09}, "charges_of_unlike_sites_e": {"Au1": -0.78, "Au2": -0.97}, "mean_basin_volumes_Å3": {"Sr": 18.7, "Pd": 21.3, "Au": 25.5, "Ge": 19.0}}, "ground_state": {"method": "r²SCAN", "program": "our DFT code", "energy_above_hull_meV_per_atom": 12, "magnetic_order": "none"}, "run_times": {"this_property": ["Our DFT code, r²SCAN single point with Bader charges (10 atoms, 432 k-points): 51 s on 4 vCPUs (AMD EPYC)."]}}